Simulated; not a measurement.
{"formula": "InBr", "space_group": "Cmcm", "property": "a calculation that gave no result", "of": "the electronic and static permittivities, Born charges and optical vibrations at Γ", "method": {"name": "the dielectric response, starting from the crystal as relaxed in HSE06+D3", "program": "our DFT code", "in_general": "Perturbation theory gives the electronic permittivity and Born charges, without dispersion corrections. Where it can't take the ground state's functional, the crystal is relaxed in another. Harmonic vibrations give the ions' part. Against measurements, r²SCAN's electronic permittivity was typically 5% off (HSE06's 2%), at worst 31% high or 66% low, and the top frequency 3%. Across 120 crystals, r²SCAN's static permittivity was typically 4% off below 20, and 21% above. Our DFT code gives the electrons' response and force constants. A repeat uses VASP. Our own scripts take slopes where VASP gives only forces or Berry phases, impose symmetry and sum rules, find the modes, and apply Gonze and Lee's formulas."}, "notes": ["Its times may leave out other runs that it had begun."], "structure": {"cell": {"a": 4.451, "b": 12.124, "c": 4.545}, "sites": [["In", "4c", 0, 0.1047, 0.25], ["Br", "4c", 0, 0.3507, 0.25]], "relaxed_in": "HSE06+D3", "starting_structure": "a measured one from the Crystallography Open Database"}, "notes_on_the_results": {"notes": ["It was stopped before it finished."]}, "run_times": {"this_calculation": ["Our DFT code, HSE06+D3 DFPT Γ-point phonons with their ground state, unfinished (4 atoms, 300 k-points): 5.0 h on 16 vCPUs (AMD EPYC)."]}}